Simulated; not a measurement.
{"material": "amorphous SiO₂/largely crystalline HfO₂ with an oxide layer of 75% Ba and 25% Y", "family": "dipole layers between amorphous silica and largely crystalline hafnia", "design": {"dopant": "Ba", "codopant": "Y", "share": 25}, "added_cations_1e14_per_cm2": {"Ba": 5.44, "Y": 1.81}, "method": "Learned potentials made this structure. NEP89 quenched the two films, and PET-MAD relaxed them, and then, with every mass set to 25 u, melted the middle of the stack at 5000 K, held it at 3200 K for 4.5 ps, cooled it to 1400 K in 9 ps and then to 100 K, and relaxed it. r²SCAN at 500 eV (PAW, Γ point, dipole correction) then relaxed it for up to 12 steps, towards 0.12 eV/Å. Atoms tagged 0 stayed where the potentials put them, and those tagged 2 moved as one body. The undoped stacks' and crystalline oxides' values were calculated beforehand in the DFT code, with the same PAW files. A threshold shift is the vacuum step of a blank, which is the same stack with a layer of HfO₂, less this stack's.", "check_against_measurements": "This method missed its check: for six elements, differences between mean shifts were 0.32 V off, where 0.25 was allowed and predicting no change gives 0.44. That supports a large change's direction, and not its size. The other quantities are unchecked. No measured shift was compared for Ba. Measured with Y alone, in other stacks: −0.14 V for 0.1 nm of its oxide, and −0.22 V for 0.7 nm (Zheng et al., IEEE Transactions on Electron Devices, 2022).", "limits": "There is no silicon channel, gate metal or fixed charge, and the layer was put at the interface by hand. The potentials have no explicit long-range electrostatics. PET-MAD's energies favour large dipoles more than r²SCAN's do, so it probably exaggerates differences between layers. The slab's free faces can set its gap. The melt's height is fixed by an assumed volume for each oxide, which the added thickness mostly repeats.", "note": "This is one small glass. Its step scatters from glass to glass by 0.6 to 1.2 V, depending on the layer, so only the mean of many is a prediction. A state's shares are as the DFT code divides it among the atoms, and another division would give other shares.", "zero_of_the_shifts": "The blank only adds HfO₂ to HfO₂, which should shift nothing, yet its vacuum step lies 0.26 ± 0.05 V from that of the stack with no layer, for an unknown cause. So the zero of these shifts is unsure by about that much, and those from the blank were mostly more negative than the measured ones.", "threshold_shift_of_all_cells_V": {"mean": -1.22, "standard_error": 0.086, "cells": 128, "mean_from_the_stack_with_no_layer": -0.955}, "r2SCAN": {"vacuum_step_hafnia_less_silica_eV": -0.006, "slab_gap_eV": 3.406, "highest_filled_state_shares": {"O": 0.93, "Si": 0.0, "Hf": 0.01, "Ba": 0.03, "Y": 0.03}, "lowest_empty_state_shares": {"O": 0.65, "Si": 0.17, "Hf": 0.02, "Ba": 0.14, "Y": 0.01}, "threshold_shift_V": -1.689, "largest_force_left_eV_per_angstrom": 0.177, "dopants": {"Ba": {"effective_coordination_number": 4.73, "oxygen_bond_angstrom": 2.647, "share_of_its_oxygens_on_Si": 0.62, "share_of_its_oxygens_on_Hf": 0.33}, "Y": {"effective_coordination_number": 5.65, "oxygen_bond_angstrom": 2.285, "share_of_its_oxygens_on_Si": 0.4, "share_of_its_oxygens_on_Hf": 0.6}}, "Si_O_Si_bridges": 43, "oxygens_on_one_Si": 10, "O_O_bonds": 0}, "structure_from_the_learned_potentials": {"cell_angstrom": [10.5, 10.5, 30.0], "elements": "O O O O O Si Si O O O O O O O Si O O Si O O O Si Si Si Si O O Si O O O Si O Si O O O O O O O Si O O O Si O Si O O Si Si O O Si O Si O O Si Si O O O Si O Si O O Si O Si O O O O Hf Hf O Hf Hf O O O O O O O O Hf O O Hf Hf O Hf O Hf Hf O O O Hf O Hf Hf O Hf O Hf O O O O Hf O Hf Hf O Hf O Hf O Hf O O O O O O O O O O O O O O O Hf Hf Hf O O O Ba O Ba Y O Ba O O O O Ba O Y O Ba Ba", "tags": "00010000110000011110000101110100111110010010011010111110110100111001111021121221221111122221212221111121122211212212122211121112221211222121211211111111111111111", "positions_angstrom": [[8.595, 2.858, 5.396], [7.49, 2.323, 7.706], [4.572, 2.184, 7.99], [3.874, 6.554, 12.278], [8.938, 7.068, 8.647], [7.246, 3.088, 6.297], [4.482, 1.883, 6.401], [7.182, 4.684, 6.579], [7.94, 1.427, 14.511], [3.303, 0.782, 9.984], [0.291, 10.341, 8.06], [3.583, 8.041, 5.944], [9.866, 8.601, 6.354], [5.073, 6.066, 6.508], [10.054, 2.414, 5.998], [9.453, 3.362, 13.432], [3.191, 5.128, 16.282], [4.735, 1.436, 9.401], [6.947, 2.722, 12.499], [5.875, 2.416, 5.717], [7.478, 7.368, 6.546], [3.532, 6.531, 6.548], [8.811, 2.454, 8.628], [3.95, 8.17, 12.18], [6.568, 6.095, 7.082], [6.404, 4.798, 10.832], [0.716, 5.671, 9.452], [2.359, 3.766, 16.008], [2.935, 6.519, 8.068], [5.466, 2.378, 10.447], [10.207, 0.818, 5.66], [3.209, 9.513, 6.531], [0.977, 3.941, 15.201], [9.441, 10.037, 12.068], [1.068, 7.797, 14.763], [2.059, 10.366, 14.975], [8.956, 1.174, 9.542], [2.65, 5.409, 5.734], [6.499, 6.269, 8.703], [5.36, 10.412, 9.212], [4.184, 0.282, 6.156], [2.167, 3.931, 6.275], [8.959, 4.066, 9.171], [8.343, 9.506, 8.173], [10.048, 2.59, 7.608], [7.074, 6.138, 10.256], [1.965, 4.62, 12.486], [9.527, 10.202, 9.07], [4.528, 3.956, 12.345], [0.786, 3.398, 5.572], [3.356, 5.044, 11.884], [1.485, 9.164, 14.054], [9.863, 9.575, 10.535], [3.816, 8.62, 10.618], [9.579, 5.619, 9.384], [2.064, 4.099, 7.91], [3.856, 9.772, 9.507], [2.756, 8.876, 12.982], [1.741, 9.798, 5.936], [5.878, 3.481, 11.554], [8.673, 8.107, 7.378], [3.147, 9.31, 8.134], [7.964, 9.407, 12.376], [8.688, 5.961, 10.719], [8.393, 2.213, 13.176], [3.262, 2.797, 5.87], [2.335, 5.307, 8.98], [6.64, 7.456, 11.067], [5.388, 8.716, 12.848], [6.95, 8.113, 12.532], [0.199, 9.674, 13.047], [0.245, 10.005, 6.47], [3.876, 2.755, 24.538], [4.96, 2.788, 20.925], [7.381, 4.466, 18.786], [1.435, 2.754, 24.598], [8.77, 1.01, 20.39], [2.584, 4.504, 24.172], [9.084, 8.003, 22.584], [0.922, 9.714, 19.353], [10.496, 6.253, 23.074], [9.125, 9.758, 24.534], [4.942, 6.252, 20.889], [7.688, 6.267, 20.553], [2.346, 9.694, 20.81], [4.945, 9.757, 20.863], [7.698, 2.748, 20.645], [9.124, 2.758, 24.536], [6.683, 2.756, 24.591], [2.583, 1.003, 24.172], [6.364, 1.006, 22.773], [4.819, 1.057, 19.055], [7.83, 4.505, 24.165], [3.584, 4.52, 20.484], [1.434, 9.752, 24.597], [10.497, 2.755, 23.068], [9.087, 1.012, 22.58], [1.03, 2.808, 19.179], [3.525, 0.92, 20.544], [7.46, 4.717, 15.633], [1.934, 2.788, 17.301], [10.23, 2.797, 20.872], [2.583, 8.002, 24.174], [7.347, 8.054, 18.727], [0.958, 6.269, 19.417], [5.245, 6.256, 23.064], [6.36, 4.506, 22.774], [7.831, 8.004, 24.166], [5.229, 9.987, 16.958], [6.176, 2.751, 19.178], [3.836, 1.006, 22.586], [2.104, 4.644, 19.074], [6.684, 6.256, 24.589], [3.877, 9.758, 24.543], [8.695, 8.042, 20.396], [3.835, 8.009, 22.587], [3.556, 8.009, 20.51], [7.833, 1.006, 24.163], [1.112, 1.004, 22.782], [10.499, 9.753, 23.067], [2.406, 6.326, 20.832], [8.781, 4.48, 20.394], [4.814, 8.021, 18.976], [5.246, 2.755, 23.065], [7.384, 1.023, 18.793], [10.192, 6.221, 20.933], [10.155, 4.495, 18.844], [1.11, 4.506, 22.786], [1.436, 6.253, 24.604], [3.879, 6.256, 24.54], [10.174, 9.758, 20.922], [6.684, 9.756, 24.592], [4.862, 4.505, 18.935], [2.281, 0.687, 18.789], [9.081, 4.511, 22.581], [3.832, 4.509, 22.584], [9.125, 6.255, 24.545], [7.648, 9.771, 20.561], [1.112, 8.0, 22.785], [6.102, 9.777, 18.976], [5.245, 9.756, 23.068], [6.123, 6.267, 19.116], [5.653, 2.527, 17.15], [6.361, 8.007, 22.775], [10.13, 8.009, 18.934], [8.01, 7.06, 16.194], [3.267, 4.979, 10.229], [10.376, 5.737, 13.47], [3.721, 1.244, 17.115], [10.25, 1.004, 18.935], [5.731, 0.476, 14.549], [2.45, 2.68, 20.587], [9.229, 1.142, 12.202], [7.522, 7.235, 13.702], [2.111, 7.98, 18.85], [1.417, 2.156, 13.335], [3.501, 2.728, 15.32], [5.416, 4.443, 16.244], [5.761, 6.397, 17.112], [3.489, 7.706, 16.575], [8.957, 3.024, 16.4]]}, "structure_after_r2SCAN": {"cell_angstrom": [10.5, 10.5, 30.0], "elements": "O O O O O Si Si O O O O O O O Si O O Si O O O Si Si Si Si O O Si O O O Si O Si O O O O O O O Si O O O Si O Si O O Si Si O O Si O Si O O Si Si O O O Si O Si O O Si O Si O O O O Hf Hf O Hf Hf O O O O O O O O Hf O O Hf Hf O Hf O Hf Hf O O O Hf O Hf Hf O Hf O Hf O O O O Hf O Hf Hf O Hf O Hf O Hf O O O O O O O O O O O O O O O Hf Hf Hf O O O Ba O Ba Y O Ba O O O O Ba O Y O Ba Ba", "tags": "00010000110000011110000101110100111110010010011010111110110100111001111021121221221111122221212221111121122211212212122211121112221211222121211211111111111111111", "positions_angstrom": [[8.595, 2.858, 5.396], [7.49, 2.323, 7.706], [4.572, 2.184, 7.99], [3.467, 6.696, 12.381], [8.938, 7.068, 8.647], [7.246, 3.088, 6.297], [4.482, 1.883, 6.401], [7.182, 4.684, 6.579], [7.618, 1.302, 14.425], [2.964, 0.821, 9.821], [0.291, 10.341, 8.06], [3.583, 8.041, 5.944], [9.866, 8.601, 6.354], [5.073, 6.066, 6.508], [10.054, 2.414, 5.998], [8.881, 3.356, 13.091], [2.125, 4.989, 16.35], [4.436, 1.516, 9.444], [6.43, 2.496, 12.457], [5.875, 2.416, 5.717], [7.478, 7.368, 6.546], [3.532, 6.531, 6.548], [8.811, 2.454, 8.628], [3.703, 8.288, 12.259], [6.568, 6.095, 7.082], [6.345, 4.662, 10.83], [0.679, 5.664, 9.41], [1.279, 3.674, 15.992], [2.935, 6.519, 8.068], [4.809, 2.604, 10.517], [10.207, 0.818, 5.66], [3.209, 9.513, 6.531], [-0.042, 3.983, 15.128], [9.204, 9.981, 12.013], [0.733, 7.762, 14.464], [1.577, 10.27, 15.15], [8.997, 1.182, 9.532], [2.65, 5.409, 5.734], [6.499, 6.269, 8.703], [5.167, 10.528, 9.462], [4.184, 0.282, 6.156], [2.167, 3.931, 6.275], [8.945, 4.063, 9.163], [8.343, 9.506, 8.173], [10.048, 2.59, 7.608], [6.956, 6.043, 10.281], [1.66, 4.677, 12.466], [9.527, 10.202, 9.07], [4.321, 4.212, 12.493], [0.786, 3.398, 5.572], [3.071, 5.16, 11.962], [1.18, 9.209, 13.995], [9.783, 9.544, 10.523], [3.529, 8.712, 10.692], [9.539, 5.625, 9.375], [2.064, 4.099, 7.91], [3.665, 9.829, 9.562], [2.61, 9.12, 13.102], [1.741, 9.798, 5.936], [5.528, 3.532, 11.627], [8.673, 8.107, 7.378], [3.147, 9.31, 8.134], [7.874, 9.128, 12.315], [8.586, 5.951, 10.69], [7.924, 2.098, 13.059], [3.262, 2.797, 5.87], [2.335, 5.307, 8.98], [6.394, 7.303, 11.097], [5.202, 8.705, 12.841], [6.71, 7.998, 12.546], [0.006, 9.857, 12.992], [0.245, 10.005, 6.47], [2.655, 2.476, 24.353], [3.777, 2.498, 20.725], [6.25, 4.185, 18.588], [0.214, 2.475, 24.413], [7.605, 0.728, 20.208], [1.363, 4.225, 23.988], [7.863, 7.724, 22.399], [-0.232, 9.437, 19.168], [9.274, 5.974, 22.889], [7.904, 9.48, 24.349], [3.748, 5.946, 20.704], [6.506, 5.98, 20.396], [1.161, 9.43, 20.627], [3.751, 9.487, 20.686], [6.512, 2.465, 20.451], [7.903, 2.479, 24.352], [5.462, 2.477, 24.406], [1.362, 0.724, 23.987], [5.143, 0.727, 22.588], [3.664, 0.78, 18.842], [6.609, 4.226, 23.98], [2.436, 4.228, 20.299], [0.213, 9.473, 24.412], [9.276, 2.476, 22.883], [7.866, 0.733, 22.395], [-0.121, 2.511, 19.043], [2.371, 0.638, 20.342], [6.351, 4.335, 15.451], [0.765, 2.56, 17.124], [9.04, 2.534, 20.683], [1.362, 7.723, 23.989], [6.22, 7.763, 18.584], [-0.184, 5.997, 19.253], [4.024, 5.977, 22.879], [5.138, 4.227, 22.589], [6.61, 7.726, 23.981], [4.298, 9.674, 16.862], [5.024, 2.446, 18.981], [2.615, 0.727, 22.401], [0.942, 4.343, 18.94], [5.462, 5.977, 24.405], [2.656, 9.479, 24.359], [7.545, 7.759, 20.22], [2.614, 7.731, 22.402], [2.372, 7.736, 20.333], [6.612, 0.727, 23.979], [-0.109, 0.726, 22.597], [9.278, 9.474, 22.882], [1.228, 6.056, 20.66], [7.608, 4.206, 20.21], [3.694, 7.72, 18.842], [4.025, 2.476, 22.88], [6.252, 0.728, 18.607], [9.004, 5.957, 20.741], [9.003, 4.251, 18.662], [-0.111, 4.227, 22.602], [0.215, 5.974, 24.42], [2.658, 5.977, 24.356], [8.994, 9.47, 20.721], [5.463, 9.477, 24.407], [3.73, 4.195, 18.73], [1.121, 0.418, 18.581], [7.86, 4.232, 22.396], [2.611, 4.23, 22.399], [7.904, 5.976, 24.36], [6.483, 9.495, 20.409], [-0.109, 7.721, 22.6], [4.972, 9.49, 18.836], [4.024, 9.477, 22.883], [4.979, 5.981, 18.973], [4.576, 2.182, 16.903], [5.14, 7.728, 22.59], [8.977, 7.718, 18.732], [7.044, 6.618, 16.214], [3.171, 5.069, 10.302], [9.834, 5.791, 13.353], [2.52, 0.956, 16.851], [9.093, 0.738, 18.757], [5.312, 0.473, 14.928], [1.274, 2.378, 20.433], [8.769, 1.03, 12.09], [7.218, 7.064, 13.706], [0.972, 7.716, 18.676], [0.793, 2.281, 13.16], [2.407, 2.693, 15.224], [4.32, 4.167, 16.102], [4.744, 6.122, 16.947], [2.582, 7.529, 16.473], [8.12, 2.967, 16.328]]}, "run_times": ["melt and quench of 2 cells with the learned potential PET-MAD, 64 runs (161 atoms): 1,936 to 6,638 s each on 4 vCPUs (AMD EPYC, Intel Xeon).", "r²SCAN relaxation, 128 runs (161 atoms): 107 to 960 s each on 16 vCPUs (AMD EPYC, Intel Xeon).", "HSE06 single point, 4 runs (161 atoms): 423 to 945 s each on 16 vCPUs (AMD EPYC, Intel Xeon)."]}